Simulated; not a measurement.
{"formula": "Sr2Mg6Ga3", "space_group": "P-62m", "property": "orbital make-up of the electronic states", "method": {"name": "r²SCAN, with Löwdin's projections of the states", "program": "our DFT code", "known_error": "In our tests on 61 crystals, our DFT code and VASP agreed within 0.05 eV on a centre and 1 point on a share nine times in ten, but another choice of orbitals often changes a share by 10 to 60% of itself, and typically moves a centre by 0.1 eV, or by 0.3 for an early metal's d and 0.7 for a metal's p."}, "notes": ["Our DFT code projects the states on free atoms' orbitals, made orthogonal by Löwdin's method, and our own script averages over energy, so counts and shares are approximate.", "A shell's centre is the mean energy of the middle 80% of its filled states, over all its element's atoms, and its marks are the means around their 10% and 90% points. Its count includes its share of the bonds, so a formally empty shell has one too.", "Energies are from the Fermi level, and states are counted down to −17 eV. A shell may have gaps between its marks, so its centre is a mean and needn't be a level. Weight in a distant band can pull a mark far out, and the centre too.", "Densities of states are of both spins, and are converged to about 5%, except beside narrow peaks and in dips. Those at the Fermi level are averaged over about 0.1 eV, so beside a steep edge they take in its tail.", "The rest of the states lies in shells that aren't named, such as most elements' outer s, or in no orbital, as between the atoms. Most metals' empty p shells aren't projected on, so their neighbours' counts and shares take in part of that weight.", "The empty d shell of Sr is projected on for the shares, and not for the counts.", "The d shell of Sr is wide enough to take in part of the neighbours' states, so its weight at the Fermi level can be too high."], "values": {"filled_shells": {"Ga 4s": {"electrons_per_atom": 1.7, "centre_eV": -5.95, "lower_mark_eV": -7.1, "upper_mark_eV": -2.4}, "Ga 4p": {"electrons_per_atom": 3.6, "centre_eV": -1.49, "lower_mark_eV": -3.4, "upper_mark_eV": -0.3}}, "states_at_the_fermi_level_per_eV_per_atom": 0.57, "mean_states_per_eV_per_atom_in_ranges_from_the_fermi_level": {"−1.5 to 0 eV": 0.55, "−0.3 to 0 eV": 0.53, "0 to 0.3 eV": 0.51, "0 to 1.5 eV": 0.34}, "shares_at_the_fermi_level_percent": {"Ga 4p": 51, "Sr 4d": 21, "Ga 4s": 1, "the rest": 27}, "states_at_the_fermi_level_per_eV_per_atom_of_its_element": {"Sr 4d": 0.65, "Ga 4s": 0.027, "Ga 4p": 1.07}}, "structure": {"cell": {"a": 8.435, "c": 4.611}, "sites": [["Sr", "2c", "1/3", "2/3", 0], ["Mg", "3f", 0.2079, 0, 0], ["Mg", "3g", 0.7098, 0, 0.5], ["Ga", "3g", 0.3769, 0, 0.5]], "relaxed_in": "r²SCAN", "starting_structure": "a calculated one from the Alexandria database"}, "ground_state": {"method": "r²SCAN", "program": "our DFT code", "energy_above_hull_meV_per_atom": 71, "magnetic_order": "none"}, "notes_on_the_results": {"notes": ["Within 1.5 eV of the Fermi level the density of states, per eV and atom and averaged over about 0.1 eV, is highest (0.73) at −0.55 eV. It stays above half of that from −1.83 to +0.33 eV, which reaches beyond those 1.5 eV. Within 1.5 eV of the Fermi level it is lowest (0.18) at the upper end of that range."]}, "run_times": {"this_property": ["Our DFT code, r²SCAN single point with density of states, 2 runs (11 atoms, 200 k-points, 1,134-point k-mesh for the density of states): 26 s each on 16 vCPUs (AMD EPYC).", "Of these, the runs added for the analysis of the shells (methods run: r²SCAN) used 6.9 vCPU-minutes.", "Of these, the runs added for the analysis of the Fermi level (methods run: r²SCAN) used 6.9 vCPU-minutes.", "A calculation may also rest on runs that weren't added for it."]}}